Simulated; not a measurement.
{"formula": "Mn4Ir7Ge6", "space_group": "Im-3m", "property": "Mössbauer parameters", "of": {"nucleus": "193Ir"}, "method": {"name": "r²SCAN", "program": "dft", "known_error": "These runs use the DFT code's usual PAW data, as the ground state did."}, "notes": ["The hyperfine field rests on the calculated magnetic order, leaves out its orbital and dipolar parts, which can be as large, and isn't given as a value. It has hardly been tested at this nucleus, and may be several times off.", "Spin–orbit coupling is left out, which can move the gradients at and beside Ir. In our tests it moved some heavy elements' by next to nothing, and Bi's in Bi₂Se₃ by over half.", "The gradients are those of the magnetic state, whose order, uneven filling of the orbitals or slight distortion can give a site a gradient or an asymmetry that the structure's symmetry forbids.", "The remaining notes are on the crystal's structure and ground state.", "r²SCAN can give a metal moments that are too large, or that the real one lacks, and can choose the wrong order."], "caution": "The crystal's structure or ground state is in some doubt; see the notes after the results.", "structure": {"cell": {"a": 8.036}, "sites": [["Mn", "8c", 0.25, 0.25, 0.25], ["Ir", "2a", 0, 0, 0], ["Ir", "12d", 0.25, 0, 0.5], ["Ge", "12e", 0.3068, 0, 0]], "relaxed_in": "r²SCAN", "starting_structure": "a calculated one from the Materials Project"}, "values": {"sites": {"Ir1": {"isomer_shift_mm_per_s": 0.04, "quadrupole_splitting_mm_per_s": 0, "contact_hyperfine_field_T": null}, "Ir2": {"isomer_shift_mm_per_s": -0.5, "quadrupole_splitting_mm_per_s": 0.24, "Vzz_1e21_V_per_m2": 1.56, "asymmetry": 0, "Vzz_axis": "along ⟨100⟩", "contact_hyperfine_field_T": null}}, "mean_isomer_shift_mm_per_s": -0.42}, "ground_state": {"method": "r²SCAN", "program": "dft", "energy_above_hull_meV_per_atom": 43, "magnetic_order": "ferromagnetic", "kind_of_order_is_decided_in_this_method": false}, "notes_on_the_results": {"notes": ["The parameters are for atoms at rest. Velocities are for the γ ray of 73 keV. The splitting has the sign of eQVzz, for the ground level's tabulated quadrupole moment Q of +751 mb (Stone, IAEA, INDC(NDS)-0833, 2021). A site's number counts its element's sites in the structure's order.", "At Ir1 the calculation gives a contact hyperfine field of +71.1 T, counted as positive along the crystal's net spin moment.", "At Ir2 the calculation gives a contact hyperfine field of −53.8 T, counted as positive along the crystal's net spin moment.", "By Löwdin's projections in the DFT code, Ir1's d orbitals hold 8.10 electrons; Ir2's d orbitals hold 8.12 electrons, and dxy + dx²−y² − (dxz + dyz)/2 − dz² is +0.18, with z along the axis of Vzz. These counts move charge from anions to cations, so they compare only between sites with like neighbours, and to about 0.03 electron. A positive imbalance makes Vzz more positive, but uneven p orbitals, which aren't counted, often outweigh it.", "The isomer shift is against Ir metal, from the density at the nucleus by a straight line that is fitted to the measured shifts of 7 sites. So few sites make the known error itself unsure, and five of them are complex ions, which we calculated in salts of our own choice.", "The remaining notes are on the crystal's structure and ground state.", "The magnetic order is undecided, since the lowest states are too close to rank with confidence."]}, "run_times": {"this_property": ["r²SCAN single point with electric field gradients (17 atoms, 9×9×9 k-mesh, spin-polarised): 3.6 min on 4 vCPUs (Intel Xeon).", "r²SCAN single point with electric field gradients on a coarser k-mesh as a check (17 atoms, 7×7×7 k-mesh, spin-polarised): 42 s on 4 vCPUs (Intel Xeon).", "r²SCAN single point (17 atoms, 7×7×7 k-mesh, spin-polarised): 17 s on 16 vCPUs (AMD EPYC).", "Together these used 22 vCPU-minutes."]}}